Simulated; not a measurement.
{"property": "formation energy and charge levels of a defect in a 2D semiconductor or insulator", "host": "monolayer MoS₂ (2H) under 2% biaxial tension", "formula": "MoS2", "defect": "an adatom of In", "symbol": "In_ad", "series": ["Adatoms on monolayer MoS₂ under 2% biaxial tension, with what is put in changing", "In_ad in monolayer MoS₂, with the biaxial strain changing"], "method": "Plane-wave PAW DFT in our DFT code, on a free-standing monolayer that repeats only in its plane, with no symmetry and no vibrations. r²SCAN+rVV10 made 75 rough relaxations in a cell of 48 sites at one k-point, from different sites, remade bonds, random moves and net spins, and from the lowest neutral shapes among 120 relaxations in a learned potential. The search had no starts from the learned potential PET-MAD. In 3,051 other cases its starts gave a neutral form over 0.1 eV (4% of a typical gap) below the other first starts' in 1.0%, and such a form of another defect in 2.4%. That test covered only neutral states. r²SCAN+rVV10 relaxed the lowest few at each charge in the main cell of 108 sites at Γ, and HSE06, which has no dispersion here, relaxed the lowest few of those, and each charge's shape at the next. r²SCAN+rVV10 also tried HSE06's lowest. rev-vdW-DF2 relaxed only r²SCAN+rVV10's lowest, or failing that HSE06's. Each of these three functionals has its own lattice, which is strained and held. Forces were brought under 0.025 eV/Å. The charges from −2 to +2 were tried. The screened hybrid is a single point on HSE06's structure. It is r²SCAN with a share of exact exchange that follows the sheet's calculated screening, from 6% at short range to 100% at long range. Spin–orbit coupling is only in the values that name it, which are single points with any moment along the normal. Each listed charge's lowest state in the main cell was tested by our DFT code's search for lower electronic states. A charged cell is corrected to a lone defect by our own form of the dielectric-slab correction (after Komsa and others, Phys. Rev. X 4, 031044), with r²SCAN+rVV10's static polarisabilities and the far atoms' potentials.", "lab_check_and_known_error": "This kind missed its lab check for levels, sites and ionisation energies, and passed it for the type of doping. The levels were measured by tunnelling in Mo and W dichalcogenides on substrates, while these sheets are free, and are themselves uncertain by 0.1 to 0.35 eV. With spin–orbit shifts added, HSE06's one-electron levels missed 21 measured depths by 0.30 eV on average (14% of the gap, against a mark of 10%), mostly by being shallower, and ordered 87% of clearly different pairs rightly. Its charge transition levels missed 12 by 0.29 eV (15%), the screened hybrid's by 0.27 (14%), and both ordered only 55% rightly. HSE06 had the measured type of doping in 24 of 26 cases, and the site, shape or spin in 10 of 14, some of them measured on thicker crystals, and two hosts' ionisation energies missed by 3% on average. Before doubtful measurements were set aside those were 25 of 29, 10 of 15 and, for three hosts, 6%. No formation energy was checked against a measurement. In r²SCAN+rVV10, and mostly in Mo and W dichalcogenides, a cell about twice as large moved formation energies and levels by 0.02 eV on average (under 1% of the mean energy or gap), though a shallow carrier's can move by 0.2. In that functional VASP repeated 49 formation energies to 0.02 eV on average (0.7% of their mean size), and 99 levels to under 0.01 eV (0.3% of the gap). In 59 cases from across this kind, a search with three times the starts found an HSE06 state that was over 0.1 eV lower (4% of a typical gap) at 10 of 195 charges, by up to 0.85 eV, though at none in a Mo or W dichalcogenide.", "definitions": "A defect counts as named while its guests stay near their sites and no other atom leaves its own by most of a bond. Other defects of the same atoms, such as swaps, weren't searched in full. Charge transition levels are thermodynamic, between the lowest shapes and spins found at each charge, and include the weakly screened energy of charging a sheet in vacuum. Of the band gaps, only the screened hybrid's and G₀W₀'s have that energy too, so a level just beyond another method's edge (a negative depth) can be inside a free sheet's gap. The screened hybrid's depths can be a few tenths of an eV too large, as its gap is mostly wider than G₀W₀'s and lacks spin–orbit coupling. A substrate or a dielectric would narrow the gap, and make donors and acceptors shallower. A carrier spreads over the cell if its mean weight on the outer half of the atoms is over 60% of that on all. A charge that is only such a carrier isn't counted, and a method that doesn't hold a charge has no value for its levels. A defect that is positive at mid-gap acts as a donor, and one that is negative as an acceptor, while a neutral one may still be a deep trap. There two charges are given where a level lies within 0.1 eV, and a neutral defect's spread carrier counts as given up. The screening length is 2π times the in-plane polarisability. One-electron levels are Kohn–Sham eigenvalues above that method's valence band, aligned by the far atoms with no charge correction. They're among the ten bands on either side of the last filled one, less those that spread over the cell. Without spin or spin–orbit coupling each holds two electrons. HSE06's solid reservoirs have r²SCAN+rVV10's cells, which are scaled to its own minimum unless they hold layers, chains or molecules. In a limit that is rich in one of the host's elements, the monolayer sets the other's, and no further compound is considered. A method in which the monolayer is unstable against its elements has no such limits. Heights count from the bent sheet, and nearest atoms are in Å from the defect's middle, with z along the normal. Moments are Hirshfeld's. A small v is a vacancy.", "notes": ["At the charge +2, r²SCAN+rVV10 didn't hold a further hole at the defect.", "At the charge -1, r²SCAN+rVV10 didn't hold a further electron at the defect.", "At the charge -2, r²SCAN+rVV10 didn't hold a further electron at the defect."], "host_values": {"lattice_constants_Å": {"HSE06": [3.213], "r²SCAN+rVV10": [3.236], "rev-vdW-DF2": [3.233]}, "bonds_in_HSE06_Å": {"Mo–S": [2.4]}, "band_gap_eV": {"HSE06": 1.75, "screened hybrid": 2.24, "r²SCAN+rVV10": 1.29, "rev-vdW-DF2": 1.31, "r²SCAN+rVV10 with spin–orbit coupling": 1.29}, "valence_band_from_the_vacuum_eV": {"HSE06": -6.28, "screened hybrid": -6.51, "r²SCAN+rVV10": -6.02, "rev-vdW-DF2": -6.06, "r²SCAN+rVV10 with spin–orbit coupling": -6.01}, "static_screening_length_in_r²SCAN+rVV10_Å": 43.9, "formation_energy_eV_per_formula_unit": {"HSE06": -2.88, "r²SCAN+rVV10": -2.74, "rev-vdW-DF2": -2.64}}, "formation_energy_when_neutral_eV": {"caution": "Some of these results are doubtful; see the notes after them.", "from solid In (I4/mmm)": {"HSE06": 0.87, "r²SCAN+rVV10": 0.82, "rev-vdW-DF2": 0.74}, "notes_on_the_results": {"caution": ["A carrier spreads over the cell, so this value depends on the cell's size. In r²SCAN+rVV10 it moves by +0.23 eV from Γ to the zone's boundary."]}}, "energy_released_as_the_free_neutral_atom_joins_the_sheet_eV": {"HSE06": 1.44, "r²SCAN+rVV10": 1.83, "rev-vdW-DF2": 1.69}, "charge_with_the_Fermi_level_at_mid_gap": {"HSE06": "+1", "screened hybrid": "+1", "r²SCAN+rVV10": "+1", "rev-vdW-DF2": "+1"}, "charges_stable_within_the_gap": {"HSE06": [1, 0], "screened hybrid": [1, 0]}, "charge_transition_levels": [{"transition": "(+1/0)", "caution": "Some of these results are doubtful; see the notes after them.", "from_the_vacuum_eV": {"HSE06": -5.01, "screened hybrid": -5.0, "r²SCAN+rVV10": -5.13, "rev-vdW-DF2": -5.12, "r²SCAN+rVV10 with spin–orbit coupling": -5.13}, "above_the_valence_band_eV": {"HSE06": 1.27, "screened hybrid": 1.5, "r²SCAN+rVV10": 0.89, "rev-vdW-DF2": 0.93, "r²SCAN+rVV10 with spin–orbit coupling": 0.88}, "below_the_conduction_band_eV": {"HSE06": 0.48, "screened hybrid": 0.73, "r²SCAN+rVV10": 0.41, "rev-vdW-DF2": 0.38, "r²SCAN+rVV10 with spin–orbit coupling": 0.4}, "notes_on_the_results": {"caution": ["A carrier spreads over the cell, so this is a shallow, band-like level whose depth is mostly set by the cell's size, above all in the screened hybrid. In r²SCAN+rVV10 it moves by +0.22 eV from Γ to the zone's boundary."]}}], "agreement_of_the_methods": "HSE06, r²SCAN+rVV10 and rev-vdW-DF2 agree on the sign of the formation energy from the elements, and span 0.13 eV, or 15% of the largest. HSE06, screened hybrid, r²SCAN+rVV10 and rev-vdW-DF2 agree on its charge at mid-gap. From the vacuum, the 4 functionals' (+1/0) levels span 0.13 eV, or 7% of HSE06's gap.", "states": [{"charge": 1, "method": "HSE06", "net_spin_μB": 0, "structure": "One In lies 2.35 Å beyond the sheet's outer plane of atoms, in line with a site of Mo along the normal, with 3 S at 3.01 Å and 1 Mo at 3.87 Å.", "Bader_charges_e": ["In +0.81"], "one_electron_levels_in_the_gap_eV": {"HSE06": [], "r²SCAN+rVV10 with spin–orbit coupling": []}, "charge_correction_eV": 0.95, "nearest_atoms": ["In 0.00 0.00 3.90", "S 0.00 1.87 1.54", "S -1.62 -0.94 1.54", "S 1.62 -0.94 1.54", "Mo 0.00 0.00 0.02"], "next_states_found": [{"higher_by_eV": {"HSE06": 0.1}, "net_spin_μB": 0, "structure": "One In lies 2.42 Å beyond the sheet's outer plane of atoms, in a hollow, with 3 S at 3.06 Å."}]}, {"charge": 0, "method": "HSE06", "net_spin_μB": 1, "structure": "One In lies 2.23 Å beyond the sheet's outer plane of atoms, in line with a site of Mo along the normal, with 3 S at 2.93 Å and 1 Mo at 3.75 Å.", "largest_moments_μB": ["Mo 0.19", "Mo 0.09", "Mo 0.09", "Mo 0.09", "Mo 0.09", "Mo 0.09", "Mo 0.09"], "Bader_charges_e": ["In +0.76"], "electrons_spread_over_the_cell": 1, "one_electron_levels_in_the_gap_eV": {"HSE06": [], "r²SCAN+rVV10 with spin–orbit coupling": []}, "nearest_atoms": ["In 0.00 0.00 3.77", "S 0.00 1.88 1.54", "S 1.63 -0.95 1.54", "S -1.63 -0.95 1.54", "Mo 0.00 0.00 0.03"], "next_states_found": [{"higher_by_eV": {"HSE06": 0.11}, "net_spin_μB": 1, "structure": "One In lies 2.29 Å beyond the sheet's outer plane of atoms, in a hollow, with 3 S at 2.97 Å."}]}], "lowest_neutral_shapes_of_the_search": [{"method": "r²SCAN+rVV10, roughly, in the small cell", "above_the_lowest_eV": 0.0, "net_spin_μB": 1, "structure": "One In lies 2.15 Å beyond the sheet's outer plane of atoms, in line with a site of Mo along the normal, with 3 S at 2.87 Å and 1 Mo at 3.67 Å."}, {"method": "r²SCAN+rVV10, roughly, in the small cell", "above_the_lowest_eV": 0.12, "net_spin_μB": 1, "structure": "One In lies 2.20 Å beyond the sheet's outer plane of atoms, in a hollow, with 3 S at 2.90 (×2) and 2.91 Å."}], "run_times": ["r²SCAN+rVV10 single point in our DFT code (48 atoms): 21 s on 4 vCPUs (Intel Xeon).", "r²SCAN+rVV10 rough relaxations of the search, up to eight in turn, in our DFT code, 14 runs (49 atoms): 27 to 8,441 s each on 4 vCPUs (AMD EPYC 9755).", "relaxations with a learned potential, and not DFT (49 atoms): 6 s on one shared H100.", "r²SCAN+rVV10 single point in our DFT code, 4 runs (108 to 109 atoms): 36 to 196 s each on 16 vCPUs (AMD EPYC 9755, Intel Xeon).", "r²SCAN+rVV10 relaxation in our DFT code, 8 runs (109 atoms): 58 to 1,148 s each on 16 vCPUs (AMD EPYC 9755).", "HSE06 single point in our DFT code (108 atoms): 9 s on one H200.", "HSE06 relaxation in our DFT code, 4 runs (109 atoms): 11 to 24 s each on one H100.", "HSE06 search for a lower electronic state in our DFT code, 2 runs (109 atoms): 49 to 55 s each on one H100.", "r²SCAN+rVV10 search for a lower electronic state in our DFT code, 2 runs (109 atoms): 462 to 486 s each on 16 vCPUs (AMD EPYC 9755).", "screened hybrid single point in our DFT code (108 atoms): 485 s on 16 vCPUs (AMD EPYC).", "screened hybrid single point with a search for a lower electronic state in our DFT code, 2 runs (109 atoms): 35 to 135 s each on one H100.", "rev-vdW-DF2 single point in our DFT code (108 atoms): 69 s on 16 vCPUs (Intel Xeon).", "rev-vdW-DF2 relaxation with a search for a lower electronic state in our DFT code, 2 runs (109 atoms): 80 to 341 s each on 16 vCPUs (AMD EPYC 9755).", "r²SCAN+rVV10 spin–orbit single point in our DFT code (108 atoms): 188 s on 32 vCPUs (Intel Xeon).", "r²SCAN+rVV10 spin–orbit single point with a search for a lower electronic state in our DFT code, 2 runs (109 atoms): 22 to 50 s each on one H100."]}